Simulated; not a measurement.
{"formula": "Rb2AlNp3O12", "space_group": "C2/m", "property": "electric field gradients and quadrupole couplings", "method": {"name": "r²SCAN+U (U = 1 eV on Np)", "program": "dft", "known_error": "In our tests on 74 crystals, none a known magnet or with a U, 83 quadrupole couplings lay typically 10% from the measured ones, but small ones can be far off, and in four salts with nearly degenerate d orbitals Fe's Mössbauer splittings were mostly 1.6 to 3 times too large."}, "notes": ["The gradients are for atoms at rest. Vzz is the tensor's principal value of largest size. A coupling is the size of eQVzz/h, for the isotope's tabulated quadrupole moment Q (Stone, IAEA, INDC(NDS)-0833, 2021). A site's number counts its element's sites in the structure's order.", "Spin–orbit coupling is left out, which can move the gradients at and beside Np. In our tests it moved some heavy elements' by next to nothing, and Bi's in Bi₂Se₃ by over half.", "The gradients are those of the magnetic state, whose order, uneven filling of the orbitals or slight distortion can give a site a gradient or an asymmetry that the structure's symmetry forbids. Where it makes a site's atoms differ, the largest is given. An NQR line leaves out the hyperfine field of that order, which would split it.", "The remaining notes are on the crystal's structure and ground state.", "The ground state's moments on neptunium are the spins alone, without the orbital moments that spin–orbit coupling brings. The real moments on neptunium, and their order, may be quite different, or they may vanish.", "With spin–orbit coupling a gap in r²SCAN+U is usually too narrow, so it needn't be nearer the real one than the gap without.", "r²SCAN+U can choose the wrong magnetic order, or give one to a crystal that really has none.", "With a U, an order of the f orbitals can distort a crystal far more than it really does."], "caution": "Some of these results are doubtful; see the notes after them.", "structure": {"cell": {"a": 12.193, "b": 7.754, "c": 7.291, "beta": 119.87}, "sites": [["Rb", "4i", 0.3765, 0, 0.6411], ["Al", "2a", 0, 0, 0], ["Np", "2c", 0, 0, 0.5], ["Np", "4e", 0.25, 0.25, 0], ["O", "4i", 0.0531, 0, 0.2935], ["O", "4i", 0.3289, 0, 0.0614], ["O", "8j", 0.1203, 0.1755, 0.0562], ["O", "8j", 0.1302, 0.1893, 0.6664]], "relaxed_in": "r²SCAN+U (U = 1 eV on Np)", "starting_structure": "a calculated one from the Alexandria database"}, "values": {"sites": {"Rb": {"Vzz_1e21_V_per_m2": 0.48, "asymmetry": 0.39, "isotope": "87Rb", "quadrupole_coupling_size_MHz": 1.56, "highest_NQR_line_MHz": 0.801}, "Al": {"Vzz_1e21_V_per_m2": 0.41, "asymmetry": 0.37, "Vzz_axis": "along c", "isotope": "27Al", "quadrupole_coupling_size_MHz": 1.45, "highest_NQR_line_MHz": 0.424}, "Np1": {"Vzz_1e21_V_per_m2": null}, "Np2": {"Vzz_1e21_V_per_m2": null}, "O1": {"Vzz_1e21_V_per_m2": 5.36, "asymmetry": 0.21, "isotope": "17O", "quadrupole_coupling_size_MHz": 3.32, "highest_NQR_line_MHz": 0.987}, "O2": {"Vzz_1e21_V_per_m2": 3.22, "asymmetry": 0.94, "isotope": "17O", "quadrupole_coupling_size_MHz": 2.0, "highest_NQR_line_MHz": 0.533}, "O3": {"Vzz_1e21_V_per_m2": 4.89, "asymmetry": 0.31, "isotope": "17O", "quadrupole_coupling_size_MHz": 3.03, "highest_NQR_line_MHz": 0.893}, "O4": {"Vzz_1e21_V_per_m2": 3.54, "asymmetry": 0.43, "isotope": "17O", "quadrupole_coupling_size_MHz": 2.19, "highest_NQR_line_MHz": 0.636}}}, "ground_state": {"method": "r²SCAN+U", "program": "dft", "energy_above_hull_meV_per_atom": 58, "magnetic_order": "antiferromagnetic"}, "notes_on_the_results": {"notes": ["In 10²¹ V/m², Vzz comes out as +39.0 (asymmetry 0.40) at Np1 and +33.4 (asymmetry 0.39) at Np2. That isn't given as a value, since the f shell may be partly filled, and this calculation can't be relied on for which of its orbitals are filled.", "By Löwdin's projections, Al's p orbital along the axis of Vzz holds 0.42 electrons, and the two across it 0.43 each on average. These counts move charge from anions to cations, so they compare only between sites with like neighbours, and to about 0.03 electron. In our tests an imbalance of under 0.2 electron followed the gradient poorly.", "Where the asymmetry is near 1, Vzz's sign and axis say little.", "The remaining notes are on the crystal's structure and ground state.", "The crystal's relaxation began in space group R-3m with 18 atoms in the primitive cell, and didn't keep that symmetry.", "The electrons with a U may settle in several states, and this is the lowest that a search found in this cell."]}, "run_times": {"this_property": ["r²SCAN+U single point with electric field gradients (18 atoms, 5×5×5 k-mesh, spin-polarised): 66 s on 16 vCPUs (Intel Xeon).", "r²SCAN+U single point (18 atoms, 5×5×5 k-mesh, spin-polarised): 87 s on 16 vCPUs (Intel Xeon).", "Together these used 41 vCPU-minutes."]}}